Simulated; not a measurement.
{"material": "amorphous SiO₂/largely crystalline HfO₂ with an oxide layer of 50% Li and 50% Sn, at 3.6×10¹⁴ cations/cm²", "family": "thinner and thicker dipole layers between amorphous silica and largely crystalline hafnia", "design": {"dopant": "Sn", "codopant": "Li", "share": 50, "cations": 4}, "added_cations_1e14_per_cm2": {"Li": 1.81, "Sn": 1.81}, "method": "Learned potentials made this structure. NEP89 quenched the two films, and PET-MAD relaxed them, and then, with every mass set to 25 u, melted the middle of the stack at 5000 K, held it at 3200 K for 4.5 ps, cooled it to 1400 K in 9 ps and then to 100 K, and relaxed it. r²SCAN at 500 eV (PAW, Γ point, dipole correction) then relaxed it for up to 12 steps, towards 0.12 eV/Å. Atoms tagged 0 stayed where the potentials put them, and those tagged 2 moved as one body. The undoped stacks' and crystalline oxides' values were calculated beforehand in the DFT code, with the same PAW files. A threshold shift is the vacuum step of a blank, which is the same stack with a layer of HfO₂, less this stack's. The blank's layer has as many cations as this one. What HSE06 adds to the blank is taken from a blank with eight. No cell was tested for whether bonds still join the silica to the hafnia.", "check_against_measurements": "At this dose the method failed its check. With La, Al and Y, mean shifts from the blank were 0.165 V off, where predicting no shift gives 0.166, though the three came out in the measured order. From the stack with no layer, which wasn't the check's zero, they were 0.05 V off. The measured values were interpolated or scaled from other doses, and the other elements and quantities are unchecked at this one. No measured shift was compared for Li. No measured shift was compared for Sn.", "limits": "There is no silicon channel, gate metal or fixed charge, and the layer was put at the interface by hand. The potentials have no explicit long-range electrostatics. PET-MAD's energies favour large dipoles more than r²SCAN's do, so it probably exaggerates differences between layers. The slab's free faces can set its gap. The melt's height is fixed by an assumed volume for each oxide, which the added thickness mostly repeats.", "note": "This is one small glass. Its step scatters from glass to glass by 0.6 to 1.2 V, depending on the layer, so only the mean of many is a prediction. A state's shares are as the DFT code divides it among the atoms, and another division would give other shares.", "zero_of_the_shifts": "The blank only adds HfO₂ to HfO₂, which should shift nothing, yet its vacuum step lies 0.21 ± 0.05 V from that of the stack with no layer, for an unknown cause. So the zero of these shifts is unsure by about that much, and those from the blank were mostly more negative than the measured ones.", "threshold_shift_of_all_cells_V": {"mean": -0.306, "standard_error": 0.077, "cells": 124, "mean_from_the_stack_with_no_layer": -0.094}, "r2SCAN": {"vacuum_step_hafnia_less_silica_eV": -1.298, "slab_gap_eV": 3.206, "highest_filled_state_shares": {"O": 0.93, "Si": 0.0, "Hf": 0.05, "Li": 0.02, "Sn": 0.0}, "lowest_empty_state_shares": {"O": 0.56, "Si": 0.02, "Hf": 0.06, "Li": 0.01, "Sn": 0.35}, "threshold_shift_V": 0.62, "largest_force_left_eV_per_angstrom": 0.055, "dopants": {"Li": {"effective_coordination_number": 3.54, "oxygen_bond_angstrom": 2.046, "share_of_its_oxygens_on_Si": 0.12, "share_of_its_oxygens_on_Hf": 0.88}, "Sn": {"effective_coordination_number": 4.41, "oxygen_bond_angstrom": 1.985, "share_of_its_oxygens_on_Si": 0.38, "share_of_its_oxygens_on_Hf": 0.5}}, "Si_O_Si_bridges": 46, "oxygens_on_one_Si": 4, "O_O_bonds": 0}, "structure_from_the_learned_potentials": {"cell_angstrom": [10.5, 10.5, 28.0], "elements": "O Si O Si O O O O O O Si O Si O O O O Si O Si O O O Si O O Si O O O O Si Si Si O O Si O Si O O O O O O O Si Si Si O Si O Si Si O Si O O O O Si O Si Si O O O O O O Si O O Hf O O O O O O O Hf O O Hf O O Hf Hf Hf Hf O O O O O Hf O O O O O Hf O Hf Hf Hf O Hf O Hf Hf O O O Hf O Hf Hf O O O O Hf O O O O O O Hf O O Hf O O Hf O O Hf Hf O O O O O Li Sn Li Sn O O O", "tags": "100011000101101101011011100110011111000111001110001001111000010000000100112112122211122211122211212112212121122112112112212212222112221121122211111111111", "positions_angstrom": [[1.259, 2.832, 10.752], [8.499, 0.38, 6.666], [6.005, 5.307, 8.259], [9.253, 5.872, 7.201], [5.607, 4.306, 12.29], [7.005, 3.822, 10.139], [2.183, 1.842, 8.447], [8.112, 10.235, 8.11], [0.698, 2.908, 6.527], [6.228, 9.066, 9.724], [9.8, 2.844, 7.374], [9.906, 5.905, 10.681], [1.004, 1.747, 9.579], [5.594, 0.103, 7.64], [2.942, 4.144, 12.263], [9.132, 0.364, 11.152], [1.512, 9.627, 8.116], [6.833, 8.623, 11.182], [10.091, 1.973, 8.71], [9.41, 7.277, 9.98], [4.387, 4.048, 10.016], [7.318, 10.379, 5.654], [6.837, 1.057, 9.926], [4.231, 4.706, 11.5], [6.93, 10.023, 12.05], [7.854, 5.862, 6.369], [1.434, 7.113, 6.352], [0.233, 9.244, 12.538], [2.842, 8.335, 10.045], [1.994, 0.681, 6.087], [9.397, 4.352, 7.74], [0.603, 7.735, 13.062], [10.424, 9.878, 11.05], [1.539, 3.323, 12.278], [9.844, 6.711, 13.168], [4.731, 9.462, 14.923], [5.011, 2.874, 6.451], [5.503, 6.865, 6.151], [4.252, 7.87, 6.159], [6.176, 7.584, 12.217], [1.594, 7.007, 11.99], [1.038, 0.354, 10.418], [9.069, 6.907, 8.465], [4.816, 9.271, 5.443], [10.384, 8.573, 10.068], [3.525, 8.656, 12.491], [7.059, 3.78, 11.767], [2.5, 8.381, 8.507], [2.096, 2.129, 6.843], [8.59, 2.023, 6.644], [3.011, 7.559, 11.432], [5.71, 4.23, 5.87], [5.738, 3.947, 9.135], [9.688, 5.385, 12.209], [8.212, 4.734, 12.363], [7.596, 0.846, 11.354], [0.279, 4.278, 12.617], [1.685, 7.072, 7.972], [0.053, 6.23, 6.234], [9.991, 10.393, 6.36], [1.025, 9.971, 6.586], [8.158, 7.812, 10.82], [6.66, 10.376, 8.822], [6.28, 5.552, 6.658], [3.852, 8.416, 7.626], [5.303, 1.534, 5.569], [3.381, 3.003, 6.417], [5.571, 2.79, 7.996], [1.128, 8.597, 5.757], [1.762, 2.232, 13.475], [5.718, 0.02, 6.017], [2.946, 6.941, 5.666], [4.329, 6.34, 14.339], [8.134, 9.328, 17.277], [6.391, 9.239, 20.737], [6.506, 5.425, 16.924], [1.111, 5.328, 18.863], [6.389, 3.993, 20.738], [8.107, 2.622, 18.796], [8.142, 3.666, 22.549], [8.141, 8.918, 22.55], [4.639, 5.107, 21.032], [1.409, 7.854, 14.476], [1.133, 0.44, 18.787], [9.762, 1.366, 18.375], [9.89, 9.241, 20.734], [1.148, 1.224, 22.497], [8.14, 10.356, 21.024], [0.914, 4.428, 17.077], [2.951, 1.278, 18.348], [8.167, 4.122, 17.418], [9.893, 1.266, 20.543], [4.642, 1.224, 22.496], [2.887, 3.994, 20.739], [9.694, 8.18, 16.864], [3.114, 0.593, 16.35], [4.641, 10.354, 21.025], [4.564, 0.071, 18.75], [1.138, 3.664, 22.557], [8.09, 7.935, 18.802], [4.213, 3.414, 15.389], [6.39, 6.517, 20.547], [2.89, 7.77, 22.128], [8.117, 5.388, 18.944], [2.89, 2.518, 22.124], [4.896, 4.183, 17.126], [9.89, 2.52, 22.125], [4.556, 2.622, 18.402], [2.651, 2.382, 15.274], [1.136, 8.918, 22.551], [1.14, 5.105, 21.031], [9.883, 6.924, 18.408], [8.118, 0.106, 18.921], [2.893, 1.271, 20.536], [6.469, 8.129, 16.781], [2.915, 6.927, 18.473], [4.636, 3.664, 22.552], [6.388, 6.795, 18.438], [4.834, 9.32, 16.958], [9.893, 3.99, 20.738], [8.133, 1.228, 22.494], [9.959, 3.015, 17.157], [1.146, 6.477, 22.5], [1.139, 10.357, 21.023], [6.444, 0.158, 16.932], [2.895, 6.52, 20.544], [2.889, 9.245, 20.742], [9.89, 6.516, 20.547], [8.142, 6.476, 22.502], [1.573, 4.624, 15.162], [6.38, 1.527, 18.378], [6.388, 1.267, 20.538], [4.641, 8.914, 22.55], [6.391, 7.768, 22.129], [7.407, 2.225, 12.177], [4.006, 6.295, 11.27], [9.89, 7.773, 22.126], [9.562, 0.242, 16.821], [4.725, 5.384, 18.887], [6.388, 2.519, 22.122], [8.142, 5.106, 21.029], [4.64, 6.474, 22.506], [4.668, 7.96, 18.587], [3.088, 8.03, 16.556], [2.057, 2.746, 17.207], [9.71, 5.514, 16.898], [0.672, 9.291, 17.299], [2.608, 6.41, 15.243], [2.699, 9.429, 15.059], [4.994, 8.056, 13.654], [1.181, 7.893, 18.573], [3.007, 5.46, 17.022], [6.563, 2.951, 16.881]]}, "structure_after_r2SCAN": {"cell_angstrom": [10.5, 10.5, 28.0], "elements": "O Si O Si O O O O O O Si O Si O O O O Si O Si O O O Si O O Si O O O O Si Si Si O O Si O Si O O O O O O O Si Si Si O Si O Si Si O Si O O O O Si O Si Si O O O O O O Si O O Hf O O O O O O O Hf O O Hf O O Hf Hf Hf Hf O O O O O Hf O O O O O Hf O Hf Hf Hf O Hf O Hf Hf O O O Hf O Hf Hf O O O O Hf O O O O O O Hf O O Hf O O Hf O O Hf Hf O O O O O Li Sn Li Sn O O O", "tags": "100011000101101101011011100110011111000111001110001001111000010000000100112112122211122211122211212112212121122112112112212212222112221121122211111111111", "positions_angstrom": [[1.233, 2.837, 10.768], [8.499, 0.38, 6.666], [6.005, 5.307, 8.259], [9.253, 5.872, 7.201], [5.59, 4.348, 12.296], [6.999, 3.846, 10.145], [2.183, 1.842, 8.447], [8.112, 10.235, 8.11], [0.698, 2.908, 6.527], [6.211, 9.103, 9.769], [9.8, 2.844, 7.374], [9.896, 5.973, 10.685], [1.004, 1.763, 9.58], [5.594, 0.103, 7.64], [2.923, 4.176, 12.238], [9.133, 0.489, 11.103], [1.512, 9.627, 8.116], [6.792, 8.672, 11.251], [10.091, 1.973, 8.71], [9.324, 7.313, 9.984], [4.388, 4.093, 10.014], [7.318, 10.379, 5.654], [6.82, 1.086, 9.902], [4.219, 4.75, 11.498], [6.979, 10.095, 12.059], [7.854, 5.862, 6.369], [1.434, 7.113, 6.352], [0.145, 9.316, 12.489], [2.811, 8.326, 10.046], [1.994, 0.681, 6.087], [9.397, 4.352, 7.74], [0.534, 7.835, 13.044], [10.374, 9.947, 11.006], [1.506, 3.387, 12.275], [9.797, 6.785, 13.161], [4.434, 9.763, 14.969], [5.011, 2.874, 6.451], [5.503, 6.865, 6.151], [4.252, 7.87, 6.159], [6.113, 7.759, 12.395], [1.581, 7.087, 12.044], [1.045, 0.36, 10.395], [9.069, 6.907, 8.465], [4.816, 9.271, 5.443], [10.241, 8.647, 10.039], [3.499, 8.775, 12.445], [7.043, 3.83, 11.772], [2.5, 8.381, 8.507], [2.096, 2.129, 6.843], [8.59, 2.023, 6.644], [3.001, 7.609, 11.461], [5.71, 4.23, 5.87], [5.738, 3.947, 9.135], [9.658, 5.458, 12.207], [8.188, 4.795, 12.365], [7.59, 0.918, 11.328], [0.258, 4.361, 12.591], [1.685, 7.072, 7.972], [0.053, 6.23, 6.234], [9.991, 10.393, 6.36], [1.025, 9.971, 6.586], [8.042, 7.747, 10.852], [6.66, 10.376, 8.822], [6.28, 5.552, 6.658], [3.852, 8.416, 7.626], [5.303, 1.534, 5.569], [3.381, 3.003, 6.417], [5.571, 2.79, 7.996], [1.128, 8.597, 5.757], [1.67, 2.383, 13.551], [5.718, 0.02, 6.017], [2.946, 6.941, 5.666], [4.182, 6.628, 14.486], [7.794, 9.779, 17.388], [6.052, 9.734, 20.857], [6.174, 5.867, 17.064], [0.8, 5.77, 18.958], [6.05, 4.488, 20.858], [7.774, 3.089, 18.922], [7.802, 4.162, 22.669], [7.802, 9.413, 22.67], [4.3, 5.602, 21.152], [1.26, 8.072, 14.475], [0.795, 0.887, 18.923], [9.428, 1.823, 18.498], [9.551, 9.736, 20.854], [0.808, 1.719, 22.617], [7.8, 10.851, 21.144], [0.609, 4.842, 17.163], [2.63, 1.71, 18.491], [7.849, 4.572, 17.544], [9.554, 1.761, 20.663], [4.302, 1.719, 22.616], [2.548, 4.489, 20.859], [9.361, 8.628, 16.975], [2.87, 0.948, 16.496], [4.302, 10.85, 21.145], [4.244, 0.522, 18.888], [0.799, 4.16, 22.677], [7.759, 8.403, 18.912], [3.916, 3.781, 15.539], [6.051, 7.012, 20.667], [2.55, 8.266, 22.249], [7.804, 5.861, 19.055], [2.55, 3.013, 22.244], [4.581, 4.609, 17.268], [9.551, 3.015, 22.245], [4.216, 3.069, 18.54], [2.384, 2.727, 15.4], [0.797, 9.413, 22.671], [0.801, 5.6, 21.152], [9.559, 7.368, 18.506], [7.771, 0.576, 19.035], [2.554, 1.766, 20.657], [6.141, 8.566, 16.881], [2.584, 7.353, 18.575], [4.297, 4.16, 22.673], [6.055, 7.263, 18.551], [4.488, 9.761, 17.043], [9.554, 4.485, 20.858], [7.794, 1.723, 22.614], [9.639, 3.461, 17.304], [0.807, 6.972, 22.621], [0.8, 10.852, 21.144], [6.089, 0.598, 17.043], [2.556, 7.016, 20.664], [2.55, 9.74, 20.862], [9.551, 7.011, 20.667], [7.803, 6.971, 22.622], [1.32, 4.949, 15.248], [6.048, 1.968, 18.498], [6.049, 1.762, 20.658], [4.302, 9.409, 22.67], [6.052, 8.263, 22.249], [7.385, 2.278, 12.177], [4.001, 6.345, 11.323], [9.551, 8.268, 22.246], [9.225, 0.699, 16.952], [4.391, 5.854, 19.007], [6.049, 3.014, 22.242], [7.803, 5.601, 21.149], [4.301, 6.969, 22.626], [4.324, 8.427, 18.681], [2.794, 8.363, 16.626], [1.708, 3.111, 17.308], [9.418, 5.95, 17.001], [0.31, 9.78, 17.452], [2.435, 6.696, 15.333], [2.409, 9.68, 15.108], [4.871, 8.329, 13.766], [0.866, 8.341, 18.667], [2.686, 5.822, 17.154], [6.238, 3.391, 17.024]]}, "run_times": ["melt and quench of 2 cells with the learned potential PET-MAD, 64 runs (153 atoms): 2,410 to 6,810 s each on 4 vCPUs (AMD EPYC, Intel Xeon).", "r²SCAN relaxation, 128 runs (153 atoms): 100 to 807 s each on 16 vCPUs (AMD EPYC, Intel Xeon).", "HSE06 single point, 4 runs (153 atoms): 536 to 932 s each on 16 vCPUs (AMD EPYC, Intel Xeon)."]}